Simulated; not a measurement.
{"formula": "CsAuCl3", "space_group": "I4/mmm", "property": "relaxed structure and ground state", "method": {"name": "PBE0", "program": "dft", "in_general": "The crystal is relaxed with density functional theory in a plane-wave PAW code, using PBE0, a hybrid functional with a quarter of exact exchange, with spin. DFT starts from a learned potential's guess (PET-MAD or PET-OMat) where that lies near the starting structure, and from the starting structure too where the guess goes far. A few collinear magnetic orders are tried wherever a moment survives, and the relaxation keeps the starting symmetry unless such an order lowers it. All this is at 0 K, for perfectly ordered crystals, without zero-point energy, spin–orbit coupling, a Hubbard U or long-range dispersion forces. Here r²SCAN relaxes each crystal first and searches its magnetic orders. PBE0 then relaxes it again on a coarser k-mesh, and its energy is corrected to the usual mesh by the change that r²SCAN shows between the two. In HSE06, where we tested it, that leaves an error of about 2 meV per atom in an insulator, and up to 20 in a metal. Where both functionals give a crystal no moments and a gap of over 0.15 eV, and r²SCAN shows that the coarser mesh displaces its structure, that is corrected in the same way."}, "structure": {"cell": {"a": 7.667, "c": 11.198}, "sites": [["Cs", "4d", 0, 0.5, 0.25], ["Au", "2a", 0, 0, 0], ["Au", "2b", 0, 0, 0.5], ["Cl", "4e", 0, 0, 0.2046], ["Cl", "8h", 0.2876, 0.2876, 0]], "relaxed_in": "PBE0", "starting_structure": "a measured one from the Crystallography Open Database", "before_relaxation": {"space_group": "I4/mmm", "cell": {"a": 7.49, "c": 10.87}, "sites": [["Cs", "4d", 0, 0.5, 0.25], ["Au", "2a", 0, 0, 0], ["Au", "2b", 0, 0, 0.5], ["Cl", "4e", 0, 0, 0.212], ["Cl", "8h", 0.272, 0.272, 0]]}}, "values": {"volume_Å3_per_atom": 32.91, "density_g_per_cm3": 4.4, "formation_energy_eV_per_atom": -1.142, "band_gap_eV": 2.57, "least_direct_gap_eV": 2.58, "magnetic_order": "none"}, "measured": ["Measured at an unlisted temperature: a = 7.490 Å and c = 10.870 Å (Elliott and Pauling, Journal of the American Chemical Society, 1938; COD 1010201). Cells that old were often given in kX units, and so may be 0.2% too short. The relaxed volume is 7.9% larger. In the measured cell, the relaxed fractional coordinates put every atom within 0.17 Å of its measured place."], "notes_on_the_results": {"notes": ["Relaxed CsAuCl₃: space group I4/mmm, 10 atoms in the primitive cell, 32.91 Å³ per atom, 4.40 g/cm³", "Neighbours: Cs has 12 Cl (4 at 3.87 and 8 at 3.92 Å) [distorted CsCl₁₂ cuboctahedron]. Au1 has 6 Cl (2 at 2.29 and 4 at 3.12 Å, the nearest two 180° apart). Au2 has 4 Cl at 2.30 Å [AuCl₄ square]. Cl1 has 1 Au at 2.29 Å and 4 Cs at 3.87 Å. Cl2 has 2 Au at 2.30 and 3.12 Å (180° apart) and 4 Cs at 3.92 Å.", "Formation energy: −1.142 eV per atom, from bcc Cs (space group Im-3m), fcc Au (space group Fm-3m) and Cl₂ molecules.", "Magnetism: no moments.", "r²SCAN had relaxed the crystal to 30.56 Å³ per atom.", "Band gap (PBE0): 2.57 eV, indirect, from a point near k = (0.43, 0, 0) to the zone-boundary point k = (0.5, 0, 0.5). At their nearest, the two edges' k-points lie 0.29 Å⁻¹ apart. The least direct gap is 2.58 eV, at a point near k = (0.47, 0, 0). On this structure r²SCAN's gap is 1.31 eV, and its least direct gap is 1.32 eV. Here k is in the reciprocal axes of the conventional cell."]}, "run_times": {"this_calculation": ["r²SCAN single point, 4 runs (10 atoms): from 10 s (3×3×3 k-mesh, spin-polarised) to 21 s (128 k-points) on 4 vCPUs, summing to 54 s.", "r²SCAN relaxation (10 atoms, 3×3×3 k-mesh, 5 steps): 15 s on 4 vCPUs (Intel Xeon).", "PBE0 relaxation (10 atoms, 3×3×3 k-mesh, 6 steps): 52 s on 16 vCPUs (Intel Xeon).", "r²SCAN single point with band energies, 3 runs (10 atoms, 3×3×3 k-mesh): from 8 s (bands at 16 k-points) to 15 s (bands at 43 k-points) on 4 vCPUs (Intel Xeon), summing to 35 s.", "PBE0 single point with band energies (10 atoms, 75 k-points, bands at 7 k-points): 50 s on 16 vCPUs (Intel Xeon).", "Together these used 34 vCPU-minutes."]}}